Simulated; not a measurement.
{"formula": "ZrSi2", "space_group": "Cmcm", "property": "core-level binding energy in X-ray photoemission", "of": {"line": "Zr 3d5/2"}, "method": {"name": "HSE06 without the valence electrons' spin–orbit coupling, with a core electron lifted to the Fermi level on one atom in a supercell of 54 atoms, and the valence electrons relaxed (ΔSCF)", "program": "dft", "known_error": "In our tests without moments, this calculation in HSE06 put 15 measured lines of elements past Ti too low by 0.4 to 2.8 eV, so only differences between one element's crystals should be set against measurements."}, "notes": ["The energies are the calculation's own, with no measured line to set their scale. In the supercell, the DFT code's search for a lower state of the electrons was off. Satellites, vibrations and surfaces are left out."], "values": {"binding_energy_from_the_fermi_level_eV": 178.25, "counted_from": "the Fermi level"}, "structure": {"cell": {"a": 3.687, "b": 14.87, "c": 3.666}, "sites": [["Zr", "4c", 0, 0.1059, 0.25], ["Si", "4c", 0, 0.4483, 0.25], ["Si", "4c", 0, 0.7497, 0.25]], "relaxed_in": "r²SCAN", "starting_structure": "a measured one from the Crystallography Open Database"}, "ground_state": {"method": "r²SCAN", "program": "dft", "energy_above_hull_meV_per_atom": 0, "magnetic_order": "none"}, "notes_on_the_results": {"notes": ["The same calculation in plain r²SCAN gives 179.57 eV. Part of that difference is the core's own, and alike in all of the element's crystals."]}, "run_times": {"this_property": ["HSE06 single point (6 atoms, 288 k-points): 58 s on 16 vCPUs (AMD EPYC).", "HSE06 ΔSCF core-level binding energy from a ground state and a spin-polarised core-hole run (54 atoms, 32 k-points): 14 min on 32 vCPUs (AMD EPYC).", "r²SCAN single point (6 atoms, 288 k-points): 5 s on 4 vCPUs (AMD EPYC).", "r²SCAN ΔSCF core-level binding energy from a ground state and a spin-polarised core-hole run (54 atoms, 32 k-points): 96 s on 16 vCPUs (AMD EPYC).", "Together these used 8.0 vCPU-hours."]}}